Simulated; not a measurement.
{"formula": "K3InAs2", "space_group": "Ibam", "property": "effective masses", "method": {"name": "r²SCAN+rVV10 without spin–orbit coupling or phonons, as the bare bands' conductivity masses, averaged over each edge's carriers at 300 K", "program": "The DFT code and BoltzTraP2 26.3.1", "known_error": "In our tests against HSE06 with spin–orbit coupling, r²SCAN's mean masses were 8% off for the electrons of 12 semiconductors and 13% off for the holes of nine, which were mostly too light."}, "notes": ["A carrier's mass is the harmonic mean over directions.", "The distance to the next band is the least at one k-point, among the states within 0.1 eV of the edge.", "Coordinates of k are in the reciprocal axes of the conventional cell."], "caution": "The crystal's structure or ground state is in some doubt; see the notes after the results.", "structure": {"cell": {"a": 7.742, "b": 14.763, "c": 6.914}, "sites": [["K", "4a", 0, 0, 0.25], ["K", "8j", 0.2056, 0.3192, 0], ["In", "4b", 0.5, 0, 0.25], ["As", "8j", 0.1936, 0.6001, 0]], "relaxed_in": "r²SCAN+rVV10", "starting_structure": "a calculated one, made by putting other elements into a structure from the Materials Project or the Crystallography Open Database and relaxing it with the learned potential PET-OMat"}, "values": {"electron_mass_mₑ": 0.17, "electron_masses_by_direction_mₑ": {"along a": 0.16, "along c": 0.17, "along b": 0.18}, "electron_density_of_states_mass_mₑ": 0.16, "effective_density_of_conduction_states_at_300_K_per_cm3": 1.6e+18, "conduction_bottom_at": "Γ", "distance_to_the_next_conduction_band_eV": 1.18, "hole_mass_mₑ": 2.7, "hole_masses_by_direction_mₑ": {"along c": 1.7, "along a": 2.3, "along b": 12}, "hole_density_of_states_mass_mₑ": 3.9, "effective_density_of_valence_states_at_300_K_per_cm3": 1.9e+20, "valence_top_at": "near k = (0, 0.43, 0)", "distance_to_the_next_valence_band_eV": 0.0}, "ground_state": {"method": "r²SCAN+rVV10", "program": "dft", "energy_above_hull_meV_per_atom": 0, "magnetic_order": "none"}, "notes_on_the_results": {"notes": ["The remaining notes are on the crystal's structure and ground state.", "At its size, the gap in r²SCAN+rVV10 is typically 20 to 40% too narrow, by our tests, and can be under half the real one."]}, "run_times": {"this_property": ["r²SCAN+rVV10 single point with band energies, 6 runs (12 atoms, 72 k-points): from 7 s (bands at 169 k-points) to 44 s (bands at 320 k-points) on 16 vCPUs, summing to 2.5 min.", "r²SCAN+rVV10 single point with band energies (12 atoms, 72 k-points, bands at 1 k-point): 24 s on 4 vCPUs (Intel Xeon).", "BoltzTraP2, band interpolation and Boltzmann transport (12 atoms, 5 bands, 571 irreducible k-points): 13 s on 4 vCPUs (AMD EPYC).", "Together these used 42 vCPU-minutes."]}}